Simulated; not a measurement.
{"series": "Responses to fields and strains: AlN with 4 Ga on cation sites and 4 X on cation sites, in a cell of 48 formula units, stress-free", "what_changes": "the element X", "about": "These values are gathered from the members' own records, and the series may have further members that aren't given here. A pair of members is compared in the methods that have both. The methods disagree on it if two put it in opposite orders, each by more than any stated margin, and it's otherwise too close to tell if one is within that margin. Signs are counted likewise. A percentage is null where the mean size is within the margin. Agreement between methods doesn't show that they're right.", "quantities": [{"quantity": "the wurtzite phase's static permittivity along c", "methods_and_checks": ["DFT, for one domain at 0 K, from structures that the learned potential PET-MAD proposed. Each functional has its own relaxations. Against measurements, the static permittivity of stress-free cells in r²SCAN+rVV10 had errors of −35 to +15% (9 values) in AlN and its alloys."], "members": [{"member": "Y", "r²SCAN+rVV10": 10.16, "r²SCAN": 10.2, "PBEsol": 10.86, "LDA": 10.57, "HSE06": 10.12}, {"member": "La", "r²SCAN+rVV10": 11.28, "r²SCAN": 11.3, "PBEsol": 12.05, "LDA": 11.78, "HSE06": 11.08}, {"member": "Lu", "r²SCAN+rVV10": 9.87, "r²SCAN": 9.9, "PBEsol": 10.53, "LDA": 10.25, "HSE06": 9.85}, {"member": "Gd", "r²SCAN+rVV10": 10.24, "r²SCAN": 10.27, "PBEsol": 10.92, "LDA": 10.65, "HSE06": 10.18}], "agreement": {"margin": 0.05, "all methods": {"on_each_member's_sign": {"agree": 4, "disagree": 0}, "on_each_pair's_order": {"agree": 6, "disagree": 0}}, "r²SCAN against r²SCAN+rVV10": {"on_each_member's_sign": {"agree": 4, "disagree": 0}, "on_each_pair's_order": {"agree": 6, "disagree": 0}, "mean_difference": 0.03, "mean_absolute_difference_as_percent_of_the_mean_size": 0.3, "mean_absolute_difference_in_changes_between_members_as_percent_of_their_mean_size": 1.4}, "PBEsol against r²SCAN+rVV10": {"on_each_member's_sign": {"agree": 4, "disagree": 0}, "on_each_pair's_order": {"agree": 6, "disagree": 0}, "mean_difference": 0.703, "mean_absolute_difference_as_percent_of_the_mean_size": 6.8, "mean_absolute_difference_in_changes_between_members_as_percent_of_their_mean_size": 8.1}, "LDA against r²SCAN+rVV10": {"on_each_member's_sign": {"agree": 4, "disagree": 0}, "on_each_pair's_order": {"agree": 6, "disagree": 0}, "mean_difference": 0.425, "mean_absolute_difference_as_percent_of_the_mean_size": 4.1, "mean_absolute_difference_in_changes_between_members_as_percent_of_their_mean_size": 8.4}, "HSE06 against r²SCAN+rVV10": {"on_each_member's_sign": {"agree": 4, "disagree": 0}, "on_each_pair's_order": {"agree": 6, "disagree": 0}, "mean_difference": -0.08, "mean_absolute_difference_as_percent_of_the_mean_size": 0.8, "mean_absolute_difference_in_changes_between_members_as_percent_of_their_mean_size": 13.0}}}, {"quantity": "the wurtzite phase's e33, in C/m²", "methods_and_checks": ["DFT, for one domain at 0 K, from structures that the learned potential PET-MAD proposed. Each functional has its own relaxations. Against measurements, the constants e of stress-free cells in r²SCAN+rVV10 had errors of −13 to +24% (14 values) in AlN and its alloys."], "members": [{"member": "Y", "r²SCAN+rVV10": 1.56, "r²SCAN": 1.51, "PBEsol": 1.63, "LDA": 1.7, "HSE06": 1.59}, {"member": "La", "r²SCAN+rVV10": 1.5, "r²SCAN": 1.44, "PBEsol": 1.58, "LDA": 1.65, "HSE06": 1.49}, {"member": "Lu", "r²SCAN+rVV10": 1.55, "r²SCAN": 1.5, "PBEsol": 1.61, "LDA": 1.67, "HSE06": 1.57}, {"member": "Gd", "r²SCAN+rVV10": 1.49, "r²SCAN": 1.43, "PBEsol": 1.56, "LDA": 1.62, "HSE06": 1.5}], "agreement": {"margin": 0.015, "all methods": {"on_each_member's_sign": {"agree": 4, "disagree": 0}, "on_each_pair's_order": {"agree": 4, "disagree": 0, "too_close_to_tell": 2}}, "r²SCAN against r²SCAN+rVV10": {"on_each_member's_sign": {"agree": 4, "disagree": 0}, "on_each_pair's_order": {"agree": 4, "disagree": 0, "too_close_to_tell": 2}, "mean_difference": -0.055, "mean_absolute_difference_as_percent_of_the_mean_size": 3.6, "mean_absolute_difference_in_changes_between_members_as_percent_of_their_mean_size": 15.4}, "PBEsol against r²SCAN+rVV10": {"on_each_member's_sign": {"agree": 4, "disagree": 0}, "on_each_pair's_order": {"agree": 4, "disagree": 0, "too_close_to_tell": 2}, "mean_difference": 0.07, "mean_absolute_difference_as_percent_of_the_mean_size": 4.6, "mean_absolute_difference_in_changes_between_members_as_percent_of_their_mean_size": 23.1}, "LDA against r²SCAN+rVV10": {"on_each_member's_sign": {"agree": 4, "disagree": 0}, "on_each_pair's_order": {"agree": 4, "disagree": 0, "too_close_to_tell": 2}, "mean_difference": 0.135, "mean_absolute_difference_as_percent_of_the_mean_size": 8.9, "mean_absolute_difference_in_changes_between_members_as_percent_of_their_mean_size": 38.5}, "HSE06 against r²SCAN+rVV10": {"on_each_member's_sign": {"agree": 4, "disagree": 0}, "on_each_pair's_order": {"agree": 4, "disagree": 0, "too_close_to_tell": 2}, "mean_difference": 0.0125, "mean_absolute_difference_as_percent_of_the_mean_size": 1.1, "mean_absolute_difference_in_changes_between_members_as_percent_of_their_mean_size": 50.0}}}, {"quantity": "the wurtzite phase's d33 with its plane clamped, in pm/V", "methods_and_checks": ["DFT, for one domain at 0 K, from structures that the learned potential PET-MAD proposed. Each functional has its own relaxations. Against measurements, the constants d of stress-free cells in r²SCAN+rVV10 had errors of −22 to +28% (9 values) in AlN and its alloys."], "members": [{"member": "Y", "r²SCAN+rVV10": 4.67, "r²SCAN": 4.53, "PBEsol": 5.29, "LDA": 5.25, "HSE06": 4.78}, {"member": "La", "r²SCAN+rVV10": 4.49, "r²SCAN": 4.34, "PBEsol": 5.11, "LDA": 5.1, "HSE06": 4.47}, {"member": "Lu", "r²SCAN+rVV10": 4.56, "r²SCAN": 4.42, "PBEsol": 5.13, "LDA": 5.08, "HSE06": 4.69}, {"member": "Gd", "r²SCAN+rVV10": 4.39, "r²SCAN": 4.25, "PBEsol": 4.98, "LDA": 4.94, "HSE06": 4.48}], "agreement": {"margin": 0.05, "all methods": {"on_each_member's_sign": {"agree": 4, "disagree": 0}, "on_each_pair's_order": {"agree": 4, "disagree": 0, "too_close_to_tell": 2}}, "r²SCAN against r²SCAN+rVV10": {"on_each_member's_sign": {"agree": 4, "disagree": 0}, "on_each_pair's_order": {"agree": 6, "disagree": 0}, "mean_difference": -0.142, "mean_absolute_difference_as_percent_of_the_mean_size": 3.1, "mean_absolute_difference_in_changes_between_members_as_percent_of_their_mean_size": 3.3}, "PBEsol against r²SCAN+rVV10": {"on_each_member's_sign": {"agree": 4, "disagree": 0}, "on_each_pair's_order": {"agree": 5, "disagree": 0, "too_close_to_tell": 1}, "mean_difference": 0.6, "mean_absolute_difference_as_percent_of_the_mean_size": 13.3, "mean_absolute_difference_in_changes_between_members_as_percent_of_their_mean_size": 19.8}, "LDA against r²SCAN+rVV10": {"on_each_member's_sign": {"agree": 4, "disagree": 0}, "on_each_pair's_order": {"agree": 5, "disagree": 0, "too_close_to_tell": 1}, "mean_difference": 0.565, "mean_absolute_difference_as_percent_of_the_mean_size": 12.5, "mean_absolute_difference_in_changes_between_members_as_percent_of_their_mean_size": 33.0}, "HSE06 against r²SCAN+rVV10": {"on_each_member's_sign": {"agree": 4, "disagree": 0}, "on_each_pair's_order": {"agree": 5, "disagree": 0, "too_close_to_tell": 1}, "mean_difference": 0.0775, "mean_absolute_difference_as_percent_of_the_mean_size": 1.9, "mean_absolute_difference_in_changes_between_members_as_percent_of_their_mean_size": 51.6}}}, {"quantity": "the wurtzite phase's thickness coupling kt², in %", "methods_and_checks": ["DFT, for one domain at 0 K, from structures that the learned potential PET-MAD proposed. Each functional has its own relaxations. Against measurements, the coupling of stress-free cells in r²SCAN+rVV10 had errors of −4 to +94% (7 values) in AlN and its alloys."], "members": [{"member": "Y", "r²SCAN+rVV10": 7.5, "r²SCAN": 7.0, "PBEsol": 8.2, "LDA": 8.7, "HSE06": 7.8}, {"member": "La", "r²SCAN+rVV10": 6.3, "r²SCAN": 5.9, "PBEsol": 7.0, "LDA": 7.5, "HSE06": 6.3}, {"member": "Lu", "r²SCAN+rVV10": 7.5, "r²SCAN": 7.0, "PBEsol": 8.1, "LDA": 8.5, "HSE06": 7.8}, {"member": "Gd", "r²SCAN+rVV10": 6.7, "r²SCAN": 6.3, "PBEsol": 7.4, "LDA": 7.8, "HSE06": 7.0}], "agreement": {"margin": 0.15, "all methods": {"on_each_member's_sign": {"agree": 4, "disagree": 0}, "on_each_pair's_order": {"agree": 5, "disagree": 0, "too_close_to_tell": 1}}, "r²SCAN against r²SCAN+rVV10": {"on_each_member's_sign": {"agree": 4, "disagree": 0}, "on_each_pair's_order": {"agree": 5, "disagree": 0, "too_close_to_tell": 1}, "mean_difference": -0.45, "mean_absolute_difference_as_percent_of_the_mean_size": 6.4, "mean_absolute_difference_in_changes_between_members_as_percent_of_their_mean_size": 9.1}, "PBEsol against r²SCAN+rVV10": {"on_each_member's_sign": {"agree": 4, "disagree": 0}, "on_each_pair's_order": {"agree": 5, "disagree": 0, "too_close_to_tell": 1}, "mean_difference": 0.675, "mean_absolute_difference_as_percent_of_the_mean_size": 9.6, "mean_absolute_difference_in_changes_between_members_as_percent_of_their_mean_size": 6.8}, "LDA against r²SCAN+rVV10": {"on_each_member's_sign": {"agree": 4, "disagree": 0}, "on_each_pair's_order": {"agree": 5, "disagree": 0, "too_close_to_tell": 1}, "mean_difference": 1.12, "mean_absolute_difference_as_percent_of_the_mean_size": 16.1, "mean_absolute_difference_in_changes_between_members_as_percent_of_their_mean_size": 15.9}, "HSE06 against r²SCAN+rVV10": {"on_each_member's_sign": {"agree": 4, "disagree": 0}, "on_each_pair's_order": {"agree": 5, "disagree": 0, "too_close_to_tell": 1}, "mean_difference": 0.225, "mean_absolute_difference_as_percent_of_the_mean_size": 3.2, "mean_absolute_difference_in_changes_between_members_as_percent_of_their_mean_size": 20.5}}}, {"quantity": "the wurtzite phase's C33, in GPa", "methods_and_checks": ["DFT, for one domain at 0 K, from structures that the learned potential PET-MAD proposed. Each functional has its own relaxations. Against measurements, the stiffness of stress-free cells in r²SCAN+rVV10 had errors of −16 to +14% (19 values) in AlN and its alloys."], "members": [{"member": "Y", "r²SCAN+rVV10": 335.0, "r²SCAN": 334.0, "PBEsol": 309.0, "LDA": 324.0, "HSE06": 331.0}, {"member": "La", "r²SCAN+rVV10": 334.0, "r²SCAN": 333.0, "PBEsol": 309.0, "LDA": 324.0, "HSE06": 333.0}, {"member": "Lu", "r²SCAN+rVV10": 339.0, "r²SCAN": 339.0, "PBEsol": 313.0, "LDA": 328.0, "HSE06": 335.0}, {"member": "Gd", "r²SCAN+rVV10": 338.0, "r²SCAN": 337.0, "PBEsol": 313.0, "LDA": 328.0, "HSE06": 335.0}], "agreement": {"margin": 1.5, "all methods": {"on_each_member's_sign": {"agree": 4, "disagree": 0}, "on_each_pair's_order": {"agree": 4, "disagree": 0, "too_close_to_tell": 2}}, "r²SCAN against r²SCAN+rVV10": {"on_each_member's_sign": {"agree": 4, "disagree": 0}, "on_each_pair's_order": {"agree": 4, "disagree": 0, "too_close_to_tell": 2}, "mean_difference": -0.75, "mean_absolute_difference_as_percent_of_the_mean_size": 0.2, "mean_absolute_difference_in_changes_between_members_as_percent_of_their_mean_size": 16.7}, "PBEsol against r²SCAN+rVV10": {"on_each_member's_sign": {"agree": 4, "disagree": 0}, "on_each_pair's_order": {"agree": 4, "disagree": 0, "too_close_to_tell": 2}, "mean_difference": -25.5, "mean_absolute_difference_as_percent_of_the_mean_size": 7.6, "mean_absolute_difference_in_changes_between_members_as_percent_of_their_mean_size": 22.2}, "LDA against r²SCAN+rVV10": {"on_each_member's_sign": {"agree": 4, "disagree": 0}, "on_each_pair's_order": {"agree": 4, "disagree": 0, "too_close_to_tell": 2}, "mean_difference": -10.5, "mean_absolute_difference_as_percent_of_the_mean_size": 3.1, "mean_absolute_difference_in_changes_between_members_as_percent_of_their_mean_size": 22.2}, "HSE06 against r²SCAN+rVV10": {"on_each_member's_sign": {"agree": 4, "disagree": 0}, "on_each_pair's_order": {"agree": 4, "disagree": 0, "too_close_to_tell": 2}, "mean_difference": -3.0, "mean_absolute_difference_as_percent_of_the_mean_size": 0.9, "mean_absolute_difference_in_changes_between_members_as_percent_of_their_mean_size": 55.6}}}]}